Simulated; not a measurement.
{"formula": "Nb12In3Sn", "space_group": "Pmmm", "property": "Mössbauer parameters", "of": {"nucleus": "119Sn"}, "method": {"name": "r²SCAN", "program": "dft", "known_error": "In our tests its isomer shifts missed 27 measured ones by 0.12 mm/s on average, and its splittings were typically a quarter off, and too large for tin(II)."}, "notes": ["The parameters are for atoms at rest. Velocities are for the γ ray of 23.87 keV. The splitting has the sign of eQVzz, for the excited level's tabulated quadrupole moment Q of −132 mb (Stone, IAEA, INDC(NDS)-0833, 2021).", "The hyperfine field rests on the calculated magnetic order, leaves out its orbital and dipolar parts, and isn't given as a value. At Sb in Pd₂MnSb it was 15% too large (Phys. Rev. C 13, OSTI 7362589).", "The isomer shift is against CaSnO₃ or SnO₂, from the density at the nucleus by a straight line that is fitted to the measured shifts of 27 sites. How well it ranks similar crystals hasn't been tested.", "Spin–orbit coupling is left out, which can move the gradients at and beside In and Sn. In our tests it moved some heavy elements' by next to nothing, and Bi's in Bi₂Se₃ by over half.", "The gradients are those of the magnetic state, whose order, uneven filling of the orbitals or slight distortion can give a site a gradient or an asymmetry that the structure's symmetry forbids.", "Where the asymmetry is near 1, the signs and Vzz's axis say little."], "caution": "The crystal's structure or ground state is in some doubt; see the notes after the results.", "structure": {"cell": {"a": 5.307, "b": 5.309, "c": 10.61}, "sites": [["Nb", "2m", 0, 0.2507, 0], ["Nb", "2n", 0, 0.2513, 0.5], ["Nb", "2s", 0.5, 0, 0.1236], ["Nb", "2s", 0.5, 0, 0.3745], ["Nb", "4x", 0.2503, 0.5, 0.2506], ["In", "1f", 0.5, 0.5, 0], ["In", "2q", 0, 0, 0.2504], ["Sn", "1h", 0.5, 0.5, 0.5]], "relaxed_in": "r²SCAN", "starting_structure": "a calculated one from the Alexandria database"}, "values": {"sites": {"Sn": {"isomer_shift_mm_per_s": 1.41, "quadrupole_splitting_mm_per_s": -0.04, "Vzz_1e21_V_per_m2": 0.4, "asymmetry": 0.95, "Vzz_axis": "along b", "contact_hyperfine_field_T": null}}}, "ground_state": {"method": "r²SCAN", "program": "dft", "energy_above_hull_meV_per_atom": 27, "magnetic_order": "ferromagnetic", "kind_of_order_is_decided_in_this_method": false}, "notes_on_the_results": {"notes": ["At Sn the calculation gives a contact hyperfine field of −3.2 T, counted as positive along the crystal's net spin moment.", "By Löwdin's projections, Sn's valence shell holds 1.19 s and 2.98 p electrons, of which the p orbital along the axis of Vzz holds 0.99 electrons, and the two across it 0.99 each on average. These counts move charge from anions to cations, so they compare only between sites with like neighbours, and to about 0.03 electron. In our tests an imbalance of under 0.2 electron followed the gradient poorly. In a few test crystals an s electron was worth about +3.6 mm/s of shift, and a p electron −0.4.", "The remaining notes are on the crystal's structure and ground state.", "The magnetic order is undecided, since the lowest states are too close to rank with confidence. DFT often gives a metal weak moments that the real one lacks, so this one's may not be real.", "The moments vanish in a run with spin–orbit coupling, so the magnetic order that is given may exist only without it."]}, "run_times": {"this_property": ["r²SCAN single point with electric field gradients, 2 runs (16 atoms, spin-polarised): 32 s (294 k-points) and 87 s (648 k-points) on 16 vCPUs (AMD EPYC).", "r²SCAN single point (16 atoms, 294 k-points, spin-polarised): 53 s on 16 vCPUs (AMD EPYC).", "Together these used 46 vCPU-minutes."]}}